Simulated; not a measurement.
{"formula": "Sr2PdAu3Sn4", "space_group": "P-4m2", "property": "Mössbauer parameters", "of": {"nucleus": "119Sn"}, "method": {"name": "r²SCAN", "program": "dft", "known_error": "In our tests its isomer shifts missed 27 measured ones by 0.12 mm/s on average, and its splittings were typically a quarter off, and too large for tin(II)."}, "notes": ["The parameters are for atoms at rest. Velocities are for the γ ray of 23.87 keV. The splitting has the sign of eQVzz, for the excited level's tabulated quadrupole moment Q of −132 mb (Stone, IAEA, INDC(NDS)-0833, 2021). A site's number counts its element's sites in the structure's order.", "The isomer shift is against CaSnO₃ or SnO₂, from the density at the nucleus by a straight line that is fitted to the measured shifts of 27 sites. How well it ranks similar crystals hasn't been tested.", "Spin–orbit coupling is left out, which can move the gradients at and beside Au and Sn. In our tests it moved some heavy elements' by next to nothing, and Bi's in Bi₂Se₃ by over half.", "Where the asymmetry is near 1, the signs and Vzz's axis say little."], "values": {"sites": {"Sn1": {"isomer_shift_mm_per_s": 2.19, "quadrupole_splitting_mm_per_s": 0.94, "Vzz_1e21_V_per_m2": -11.3, "asymmetry": 0, "Vzz_axis": "along c"}, "Sn2": {"isomer_shift_mm_per_s": 2.19, "quadrupole_splitting_mm_per_s": 0.92, "Vzz_1e21_V_per_m2": -11.1, "asymmetry": 0, "Vzz_axis": "along c"}, "Sn3": {"isomer_shift_mm_per_s": 1.78, "quadrupole_splitting_mm_per_s": 0.23, "Vzz_1e21_V_per_m2": -2.49, "asymmetry": 0.85, "Vzz_axis": "at right angles to c"}}, "mean_isomer_shift_mm_per_s": 1.99}, "structure": {"cell": {"a": 4.694, "c": 11.203}, "sites": [["Sr", "2g", 0, 0.5, 0.2396], ["Pd", "1a", 0, 0, 0], ["Au", "1b", 0.5, 0.5, 0], ["Au", "2g", 0, 0.5, 0.6389], ["Sn", "1c", 0.5, 0.5, 0.5], ["Sn", "1d", 0, 0, 0.5], ["Sn", "2g", 0, 0.5, 0.879]], "relaxed_in": "r²SCAN", "starting_structure": "a calculated one from the Alexandria database"}, "ground_state": {"method": "r²SCAN", "program": "dft", "energy_above_hull_meV_per_atom": 15, "magnetic_order": "none"}, "notes_on_the_results": {"notes": ["At Sn3, a coarser mesh of k-points changes the quadrupole splitting by 0.02 mm/s.", "By Löwdin's projections, Sn1's valence shell holds 1.53 s and 2.80 p electrons, of which the p orbital along the axis of Vzz holds 1.07 electrons, and the two across it 0.86 each on average; Sn2's valence shell holds 1.53 s and 2.80 p electrons, of which the p orbital along the axis of Vzz holds 1.07 electrons, and the two across it 0.86 each on average; Sn3's valence shell holds 1.42 s and 3.00 p electrons, of which the p orbital along the axis of Vzz holds 1.00 electrons, and the two across it 1.00 each on average. These counts move charge from anions to cations, so they compare only between sites with like neighbours, and to about 0.03 electron. In our tests such counts followed large changes of a gradient, but not always those of about 10%. In a few test crystals an s electron was worth about +3.6 mm/s of shift, and a p electron −0.4."]}, "run_times": {"this_property": ["r²SCAN single point with electric field gradients, 2 runs (10 atoms): 18 s (768 k-points) and 31 s (1,620 k-points) on 16 vCPUs (AMD EPYC).", "r²SCAN single point (10 atoms, 384 k-points): 44 s on 4 vCPUs (AMD EPYC).", "Together these used 16 vCPU-minutes."]}}